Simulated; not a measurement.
{"formula": "C26H28N4O10", "space_group": "P-1", "property": "relaxed structure and formation energy", "method": {"name": "r²SCAN+rVV10", "program": "dft", "known_error": "On molecular and organic crystals with hydrogen in our tests, none with a Hubbard U, it put 14 formation energies 0.1 eV per atom below their measured enthalpies, and made volumes 5% too small, on average. Its competing phases and elements may have used any of our builds. Put on one zero, their energies agreed within 0.13 meV per atom in nine of ten, but about one magnetic run in fifty ended in another state."}, "notes": ["The hull is built from a list of measured and predicted phases of these elements, in the same method. Most of those were relaxed by a learned potential and then loosely by DFT, which in a few left the potential's cell as it was.", "The formation energy leaves out zero-point energy, which matters with so much hydrogen.", "The cohesive energy is relative to free atoms, and not to free molecules.", "An organic compound can lie far above the hull and still keep, since its bonds change only over high barriers.", "The groups are judged by their atoms' distances, and leave out bonds to metals.", "A label such as C1 counts that element's sites, in the structure's order.", "The formation energy is relative to graphite, H₂ molecules, O₂ molecules and N₂ molecules.", "Our list of phases has no other structure of this formula, so none was compared."], "caution": "Some of these results are doubtful; see the notes after them.", "values": {"formation_energy_eV_per_atom": -0.374, "energy_above_hull_meV_per_atom": 167, "cohesive_energy_eV_per_atom": 4.98, "band_gap_eV": 1.98, "gap_is_direct": true, "least_direct_gap_eV": 1.98, "density_g_per_cm3": 1.53, "volume_Å3_per_atom": 8.9, "magnetic_order": "none", "covalent_groups_of_non_metals_per_formula_unit": {"C20H14N2O8": 1, "C3H7NO": 2}, "dimensions_of_bonding": 0, "is_polar": false, "nearest_neighbours_Å": {"H–O": 1.02, "C–H": 1.08, "C–O": 1.22, "C–N": 1.33, "C–C": 1.38}, "neighbours": {"C1, C6 and C9": "3 C at 1.38 to 1.47 Å", "C2": "2 H at 1.09 Å (107° apart) and 2 C at 1.50 and 1.52 Å (C–C–C 111°)", "C3": "2 O at 1.22 and 1.32 Å (124° apart) and 1 C at 1.50 Å", "C4 and C10": "1 O at 1.22 to 1.23 Å, 1 N at 1.39 to 1.40 Å and 1 C at 1.47 Å", "C5": "1 H at 1.10 Å, 1 O at 1.25 Å and 1 N at 1.33 Å (O–C–N 124°)", "C7": "2 H at 1.09 Å (109° apart), 1 N at 1.46 Å and 1 C at 1.52 Å (N–C–C 112°)", "C8 and C13": "3 H at 1.09 Å and 1 N at 1.45 Å", "C11 and C12": "1 H at 1.08 Å and 2 C at 1.38 to 1.40 Å (C–C–C 120 to 121°)", "H1": "1 O at 1.02 Å, facing 1 O at 1.59 Å (O–H···O 173°)", "H2, H3, H4, H5, H6, H7, H8, H9, H10, H11, H12, H13 and H14": "1 C at 1.08 to 1.10 Å", "O1, O3, O4 and O5": "1 C at 1.22 to 1.25 Å", "O2": "1 H at 1.02 Å and 1 C at 1.32 Å", "N1 and N2": "3 C at 1.33 to 1.46 Å"}, "lowest_mixture_of_other_formulas": [{"formula": "C", "share_of_atoms": 0.368}, {"formula": "(NH4)2CO3·H2O", "space_group": "Pnma", "share_of_atoms": 0.25, "formation_energy_eV_per_atom": -0.855, "structure_is_from": "OQMD"}, {"formula": "NH3·H2O", "space_group": "Pbca", "share_of_atoms": 0.206, "formation_energy_eV_per_atom": -0.675}, {"formula": "H2O", "space_group": "R-3", "share_of_atoms": 0.176, "formation_energy_eV_per_atom": -1.067, "structure_is_from": "the Materials Project"}], "energy_above_that_mixture_meV_per_atom": 167}, "structure": {"cell": {"a": 4.808, "b": 10.875, "c": 12.665, "alpha": 112.27, "beta": 96.28, "gamma": 93.5}, "sites": [["C", "2i", 0.0242, 0.0439, 0.4718], ["C", "2i", 0.0441, 0.4292, 0.3423], ["C", "2i", 0.0498, 0.5035, 0.2637], ["C", "2i", 0.1174, 0.8766, 0.6844], ["C", "2i", 0.1425, 0.6995, 0.0944], ["C", "2i", 0.1646, 0.9679, 0.6256], ["C", "2i", 0.1792, 0.3, 0.2947], ["C", "2i", 0.1837, 0.8988, 0.051], ["C", "2i", 0.26, 0.1412, 0.5139], ["C", "2i", 0.3164, 0.2305, 0.4538], ["C", "2i", 0.394, 0.0647, 0.6656], ["C", "2i", 0.4416, 0.1516, 0.6101], ["C", "2i", 0.4369, 0.7056, 0.953], ["H", "2i", 0.0659, 0.3411, 0.7576], ["H", "2i", 0.0152, 0.9246, 0.1037], ["H", "2i", 0.0955, 0.2439, 0.2045], ["H", "2i", 0.1738, 0.59, 0.6458], ["H", "2i", 0.1186, 0.9011, 0.9665], ["H", "2i", 0.1564, 0.4951, 0.4266], ["H", "2i", 0.2069, 0.599, 0.0739], ["H", "2i", 0.3694, 0.9715, 0.0931], ["H", "2i", 0.3529, 0.2398, 0.0172], ["H", "2i", 0.3595, 0.7089, 0.87], ["H", "2i", 0.4058, 0.3202, 0.3019], ["H", "2i", 0.3788, 0.7726, 0.3588], ["H", "2i", 0.4516, 0.6023, 0.9422], ["H", "2i", 0.4629, 0.9278, 0.2596], ["O", "2i", -0.0147, 0.7458, 0.1686], ["O", "2i", 0.084, 0.3884, 0.7028], ["O", "2i", 0.1652, 0.467, 0.1775], ["O", "2i", 0.2794, 0.8792, 0.767], ["O", "2i", 0.4787, 0.6858, 0.5158], ["N", "2i", 0.1254, 0.2136, 0.3567], ["N", "2i", 0.2481, 0.765, 0.0354]], "relaxed_in": "r²SCAN+rVV10", "before_relaxation": {"source": "a measured one from the Crystallography Open Database", "space_group": "P-1", "cell": {"a": 4.952, "b": 10.876, "c": 12.908, "alpha": 111.98, "beta": 95.58, "gamma": 94.09}, "sites": [["C", "2i", 0.0239, 0.0438, 0.4717], ["C", "2i", 0.0502, 0.4287, 0.3408], ["C", "2i", 0.0614, 0.5037, 0.2642], ["C", "2i", 0.1107, 0.8775, 0.6826], ["C", "2i", 0.1587, 0.7035, 0.0965], ["C", "2i", 0.1592, 0.9688, 0.6232], ["C", "2i", 0.1802, 0.2999, 0.2946], ["C", "2i", 0.1987, 0.9021, 0.054], ["C", "2i", 0.2546, 0.1407, 0.5118], ["C", "2i", 0.3107, 0.2303, 0.4515], ["C", "2i", 0.3817, 0.0649, 0.661], ["C", "2i", 0.4302, 0.1514, 0.6051], ["C", "2i", 0.4459, 0.7098, 0.9567], ["H", "2i", 0.0486, 0.3485, 0.7469], ["H", "2i", 0.0497, 0.9244, 0.1002], ["H", "2i", 0.1075, 0.2514, 0.214], ["H", "2i", 0.1426, 0.5923, 0.6511], ["H", "2i", 0.1431, 0.9062, 0.9805], ["H", "2i", 0.1474, 0.4854, 0.4164], ["H", "2i", 0.2046, 0.6157, 0.0813], ["H", "2i", 0.3611, 0.9662, 0.0922], ["H", "2i", 0.3724, 0.2393, 0.0167], ["H", "2i", 0.3766, 0.7121, 0.8838], ["H", "2i", 0.38, 0.3214, 0.3001], ["H", "2i", 0.4156, 0.7826, 0.3683], ["H", "2i", 0.4579, 0.6171, 0.9483], ["H", "2i", 0.4967, 0.9271, 0.2746], ["O", "2i", 0.0071, 0.7487, 0.1695], ["O", "2i", 0.0612, 0.3869, 0.7017], ["O", "2i", 0.1682, 0.4669, 0.1792], ["O", "2i", 0.2657, 0.8815, 0.7636], ["O", "2i", 0.4905, 0.6861, 0.5196], ["N", "2i", 0.1254, 0.2129, 0.3567], ["N", "2i", 0.2611, 0.7686, 0.0382]]}}, "measured": ["Measured at 123 K: a = 4.952 Å, b = 10.876 Å, c = 12.908 Å, α = 111.98°, β = 95.58° and γ = 94.09° (Fallon et al., Acta Crystallographica E, 2004; COD 2203495). The relaxed volume is 5.0% smaller. In the measured cell, the relaxed fractional coordinates put every atom but H within 0.12 Å of its measured place, and every H within 0.25 Å. A measured place of H is often rough, above all where it was found with X-rays, which hardly see H and put it too near the atom that it is bonded to."], "notes_on_the_results": {"notes": ["DFT reaches this structure both by itself and after a learned potential has taken the relaxation's first steps. No distortion of lower symmetry was looked for, except any that an order of spins or orbitals brings, so the crystal may be unstable against one.", "The strongest bonds, judged by their lengths, form separate C₂₀H₁₄O₈N₂ and C₃H₇ON groups, and the shortest contact between those is H–O at 1.59 Å. Between atoms other than H it is O–O at 2.60 Å.", "No moments survive from a start with parallel spins.", "The band gap is direct, at the zone-boundary point k = (0.5, 0.5, −0.5). Here k is in the reciprocal axes of the conventional cell.", "In our tests on crystals of molecules, so narrow a gap in r²SCAN+rVV10 was typically 25 to 40% narrower than HSE06's, which may itself be too narrow."]}, "run_times": {"relaxation_and_ground_state": ["The learned potential PET-MAD, first guess at the structure, which DFT may not use (68 atoms): 75 s on 4 vCPUs (AMD EPYC).", "r²SCAN+rVV10 single point, 2 runs (68 atoms, 16 k-points, spin-polarised): 15 to 22 s each on 16 vCPUs.", "r²SCAN+rVV10 relaxation, 5 runs (68 atoms): from 16 s (16 k-points, 6 steps) to 28 s (16 k-points, 17 steps) on 16 vCPUs, summing to 1.7 min.", "r²SCAN+rVV10 single point with band energies, 2 runs (68 atoms, 20 k-points): 20 s (bands at 17 k-points) and 45 s (bands at 80 k-points) on 16 vCPUs (Intel Xeon).", "Together these used 60 vCPU-minutes."]}}